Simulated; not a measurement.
{"step": "NH2N* → NHN* + H*", "face": "TiN(100)", "about": "Part of a network of reactions for the thermal atomic layer deposition of TiN on itself. The slab was cut from the crystal at rev-vdW-DF2's lattice (a = 4.230 Å), and is 6.4 Å thick, with its lowest 50% of atoms held and N and Ti outermost. In rev-vdW-DF2 it had the lowest surface energy of 6 endings with the film's own formula, of 6 low-index faces that aren't polar, each in its smallest cell. In rev-vdW-DF2's tests of this slab with Cl, CO and an adatom, a finer k-mesh than the energies' moved an energy of adsorption by up to 0.03 eV (1.4%), a wider cell (where the site was the same) by 0.010 eV (0.5%), and more held layers by 0.12 eV (6.2%), where the percentages are of those energies' mean size. Its low work function can bring the program's warning of density in the vacuum, but 7.5 Å more vacuum moved the energies of NH₃, NH₂ and Br by under 0.001 eV (0.1% of their binding). Vibrations are taken on a rigid slab, so by the reduced mass the stretch of a bond to one of its N, other than H's, can be a quarter or more too low.", "method": "Plane-wave PAW DFT in our DFT code. rev-vdW-DF2 made the structures and vibrations, from starts that learned potentials proposed, and r²SCAN+rVV10, optB88-vdW and RPBE are single points on those structures. optB88-vdW is close kin to rev-vdW-DF2, so their agreement shows little, and RPBE has no dispersion, so it binds large fragments too weakly. A star marks what is adsorbed. Each fragment is alone in its cell on a clean face, where a film that grows is crowded and rough. Energies are electronic, with no zero-point energy unless they say so. The slab is Ti48N48, with its lowest 48 atoms held, in a cell of 1.07 nm² by 22.5 Å, with a dipole correction. Its k-mesh is 2×2 shifted for structures and 3×3 for energies, which are extrapolated from a Gaussian smearing of 0.2 eV. Each energy had a search for lower electronic states. rev-vdW-DF2's also tested for a magnet, and the other methods have spin only where it found one. Wavenumbers are with the slab held still, so by the reduced mass the stretch of a bond to one of its atoms is too low, by up to about half where that atom is much the lighter. Reactants and products are each at their lowest found, and apart, from runs that aren't among those timed here. Atoms count as bonded within 1.22 times the sum of their covalent radii plus 0.1 Å, and hollows of different stacking aren't told apart.", "search": "The learned potential PET-MAD began 18 scans and 40 guesses with the bonds half made, and refined the lowest, which it also tried at 24 other places. Another learned potential climbed from 32 copies of the lowest tops. DFT tried 4 of the lowest paths, and a lower one may exist. Moves between sites and conformers are taken to be faster than the step. One calculator jumped between all these structures, which is the likely cause of any warning on its trajectory's energy.", "known_errors": ["Against 15 barriers of small molecules on Ru, Rh, Ir and NiAl, derived from measurements (three are those of functionals that match molecular beams, one of them RPBE), the mean absolute error was 0.41 eV (46% of the mean size) in rev-vdW-DF2, 0.50 (55%) in r²SCAN+rVV10, 0.35 (39%) in optB88-vdW and 0.16 (18%) in RPBE. On average rev-vdW-DF2 put the 7 from the gas 0.56 eV (77%) too low, the 5 splittings on the surface 0.29 eV (31%) too low and the 3 recombinations 0.28 eV (22%) too high. In rev-vdW-DF2, 29 differences between them of over 0.2 eV (0.87 on average) were 58% off, and 86% had the right sign. So rev-vdW-DF2 missed our pass mark (0.2 eV and 25%, with differences under 50% off and 85% right in sign). RPBE met it. Trends between faces are barely tested. No measured case had a halogen, a precursor or a large ligand, or was on Mo or a silicide.", "A random 162 steps were searched again on PET-MAD alone, about three times as hard and from another seed. In rev-vdW-DF2 its top was over 0.1 eV lower (about 14% of a typical barrier) in 24, and that much higher in 11. Only 10 of the lower ones were converged saddles that lead to the products, and those were at most 0.5 eV lower.", "As a test of the program alone, VASP made r²SCAN+rVV10 single points on the same structures for 1099 steps of smaller fragments without spin. Its barriers differed from our DFT code's by a mean 0.004 eV (0.6% of their mean size), and by at most 0.03."], "outcome": "The top is a saddle that was converged on DFT's forces, with a negative curvature along its mode. DFT relaxations from its two sides gave the structures before and after it. Those could stop at 0.05 eV/Å, so either may be a shelf and no true minimum.", "top_above_the_reactants_eV": {"rev-vdW-DF2": 0.95, "r²SCAN+rVV10": 1.05, "optB88-vdW": 1.04, "RPBE": 1.08, "range": "0.13 eV, 13% of their mean size (0.10 eV without RPBE)"}, "reaction_energy_eV": {"rev-vdW-DF2": 0.25, "r²SCAN+rVV10": 0.22, "optB88-vdW": 0.19, "RPBE": 0.26, "range": "0.07 eV, 30% of their mean size (0.06 eV without RPBE)", "signs": "agree"}, "rates": {"about": "By transition-state theory, at kT/h over the highest in free energy of the top and the two sides, with no tunnelling, diffusion or count of equivalent paths. Where two fragments meet, a constant is per site, and is to be multiplied by both coverages. The adsorbate's atoms vibrate harmonically on a rigid slab, with imaginary modes and those under 50 cm⁻¹ raised to that, which understates the entropy of what is loosely bound.", "°C": [200, 300, 400], "forward": {"rev-vdW-DF2_zero_point_change_to_the_top_eV": -0.16, "rev-vdW-DF2_prefactor_over_the_top_at_300_°C_per_s": "3.5e+12", "log10_rate_constant_per_s": {"rev-vdW-DF2": [4.0, 5.5, 6.6], "r²SCAN+rVV10": [3.0, 4.7, 5.9], "optB88-vdW": [3.1, 4.7, 5.9], "RPBE": [2.7, 4.4, 5.7], "range": [1.3, 1.1, 0.9], "range_without_RPBE": [1.0, 0.8, 0.7]}}, "backward": {"rev-vdW-DF2_zero_point_change_to_the_top_eV": 0.02, "rev-vdW-DF2_prefactor_over_the_top_at_300_°C_per_s": "4.0e+12", "log10_rate_constant_per_s": {"rev-vdW-DF2": [4.9, 6.2, 7.2], "r²SCAN+rVV10": [3.5, 5.1, 6.2], "optB88-vdW": [3.3, 4.9, 6.1], "RPBE": [3.6, 5.2, 6.3], "range": [1.6, 1.3, 1.1], "range_without_RPBE": [1.6, 1.3, 1.1]}}}, "in_rev-vdW-DF2": {"apart": {"NH2N*": "N to 1 Ti (×2)", "H*": "H to 1 Ti", "NHN*": "N to 1 Ti (×2)"}, "along_the_path": {"before": {"eV_against_the_top_on_the_structures_mesh": -0.96, "parting_N2–H4_Å": 1.03, "bonded": "N to 1 Ti (×2)"}, "top": {"eV_against_the_top_on_the_structures_mesh": 0.0, "parting_N2–H4_Å": 1.34, "bonded": "N to 1 Ti (×2); H to 1 N and 1 Ti"}, "after": {"eV_against_the_top_on_the_structures_mesh": -0.35, "parting_N2–H4_Å": 1.96, "bonded": "N to 1 Ti (×2); H to 1 N"}}, "at_the_top": {"bonds_to_the_slab_Å": {"N1–Ti(s)": [1.88], "N2–Ti(s)": [2.25], "H4–N(s)": [1.3], "H4–Ti(s)": [2.05]}, "own_bonds_Å": {"N1–N2": 1.34, "N2–H3": 1.03, "N2–H4": 1.34}, "bader_charge_e": -0.65, "bader_charges_e": {"N1": -0.63, "N2": -0.74, "H3": 0.34, "H4": 0.38}, "work_function_eV": {"clean": 3.17, "with_it": 3.51}, "d_band_centre_of_the_bonded_atoms_when_clean_eV": 0.79, "largest_move_of_a_slab_atom_Å": 0.31, "wavenumbers_cm-1": "1444i 203 248 371 459 498 638 1018 1227 1330 1377 3250", "structure_Å": "N1 0.00 0.00 1.88; N2 -0.94 -0.96 1.97; H3 -1.22 -1.20 2.93; H4 -1.76 -0.33 1.12; Ti(s) 0.41 0.62 0.16; Ti(s) -1.25 -1.96 -0.03; N(s) -1.75 0.24 -0.05"}}, "run_times": ["a search for a fragment's poses with the learned potential PET-MAD (100 atoms): 202 s on 16 vCPUs (Intel Xeon).", "a search for a step's saddles with the learned potential PET-MAD (100 atoms): 410 s on 16 vCPUs (AMD EPYC).", "rev-vdW-DF2 search for a saddle and its ends in our DFT code, with the learned potential PET-MAD choosing the steps, 2 runs (100 atoms): 267 to 812 s each on 16 vCPUs (AMD EPYC, Intel Xeon).", "rev-vdW-DF2 relaxation of a slab in our DFT code (96 atoms): 72 s on 16 vCPUs (Intel Xeon).", "rev-vdW-DF2 single point on a slab in our DFT code, with a search for lower electronic states, 3 runs (96 to 100 atoms): 50 to 361 s each on 16 vCPUs (AMD EPYC, Intel Xeon).", "r²SCAN+rVV10 single point on a slab in our DFT code, with a search for lower electronic states, 2 runs (96 to 100 atoms): 124 to 131 s each on 16 vCPUs (AMD EPYC).", "optB88-vdW single point on a slab in our DFT code, with a search for lower electronic states, 2 runs (96 to 100 atoms): 64 to 105 s each on 16 vCPUs (AMD EPYC, Intel Xeon).", "RPBE single point on a slab in our DFT code, with a search for lower electronic states, 2 runs (96 to 100 atoms): 47 to 151 s each on 16 vCPUs (Intel Xeon).", "searches for saddles and their ends with a learned potential, and not DFT (100 atoms): 14 s on one shared H100.", "rev-vdW-DF2 force constants of an adsorbate by finite differences in our DFT code (100 atoms): 323 s on 16 vCPUs (AMD EPYC)."]}